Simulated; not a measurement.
{"formula": "RbLiPuS3", "space_group": "P2_1/m", "property": "relaxed structure and formation energy", "method": {"name": "r²SCAN+rVV10", "program": "dft", "known_error": "On compounds of Pa to Cm in our tests, with or without rVV10, it missed over 50 measured formation enthalpies by 0.07 to 0.08 eV per atom and 147 volumes by 2.2% on average."}, "notes": ["A learned potential took the relaxation's first steps, and DFT finished it. No distortion of lower symmetry was looked for, except any that an order of spins or orbitals brings, so the crystal may be unstable against one.", "The values with spin–orbit coupling rest on a further run, with no atom moved and the spins started along c. All the others leave it out. With Pa to Cm we haven't tested the coupling's effect on the formation energy against measurement, and it can differ much between functionals and between programs.", "The hull is built from a list of measured and predicted phases of these elements, in the same method. Most of those were relaxed by a learned potential and then loosely by DFT, which in a few left the potential's cell as it was.", "In our tests the cohesive energies of Th to Cm missed by up to 1 eV per atom.", "The density takes Pu's mass number as 244.", "A label such as S1 counts that element's sites, in the structure's order.", "A partly filled 5f shell has several states in r²SCAN, and a calculation can end in one that is up to 0.1 eV per atom above the lowest, with another gap and another ranking of the magnetic orders.", "The moments on plutonium are the spins alone, without the orbital moment, which opposes the spin and is usually as large or larger. The real moments on plutonium, and their order, may be quite different, or they may vanish.", "Plutonium has no stable isotope, so this crystal is radioactive.", "r²SCAN+rVV10 can choose the wrong magnetic order, or give one to a crystal that really has none."], "caution": "Some of these results are doubtful; see the notes after them.", "structure": {"cell": {"a": 8.735, "b": 4.108, "c": 9.198, "beta": 107.5}, "sites": [["Rb", "2e", 0.2122, 0.25, 0.2578], ["Li", "2e", 0.0789, 0.25, 0.5952], ["Pu", "2e", 0.6802, 0.25, 0.1538], ["S", "2e", 0.1288, 0.25, 0.8674], ["S", "2e", 0.5288, 0.25, 0.8461], ["S", "2e", 0.7979, 0.25, 0.4497]], "relaxed_in": "r²SCAN+rVV10", "before_relaxation": {"source": "a calculated one from the Alexandria database", "space_group": "P2_1/m", "cell": {"a": 8.945, "b": 4.101, "c": 9.32, "beta": 108.64}, "sites": [["Rb", "2e", 0.212, 0.25, 0.2568], ["Li", "2e", 0.0801, 0.25, 0.595], ["Pu", "2e", 0.6769, 0.25, 0.1526], ["S", "2e", 0.1361, 0.25, 0.867], ["S", "2e", 0.5263, 0.25, 0.85], ["S", "2e", 0.7992, 0.25, 0.4483]]}}, "values": {"formation_energy_eV_per_atom": -1.693, "energy_above_hull_meV_per_atom": 29, "cohesive_energy_eV_per_atom": 4.26, "band_gap_eV": 0.56, "gap_is_direct": false, "least_direct_gap_eV": 0.73, "density_g_per_cm3": 4.56, "volume_Å3_per_atom": 26.23, "magnetic_order": "ferromagnetic", "kind_of_order_is_decided_in_this_method": false, "net_moment_μB_per_formula_unit": 4.0, "formation_energy_with_spin_orbit_eV_per_atom": -1.708, "band_gap_with_spin_orbit_eV": 0.55, "dimensions_of_bonding": 3, "is_polar": false, "nearest_neighbours_Å": {"Li–S": 2.41, "Pu–S": 2.6, "Rb–S": 3.4}, "neighbours": {"Rb": "7 S at 3.40 to 3.51 Å", "Li": "4 S (3 at 2.41 and 1 at 2.42 Å) [LiS₄ tetrahedron, angles 103 to 117°]", "Pu": "6 S at 2.60 to 2.75 Å [PuS₆ octahedron, angles 82 to 100°]", "S1": "1 Li at 2.41 Å, 2 Pu at 2.69 Å and 3 Rb (1 at 3.44 and 2 at 3.51 Å)", "S2": "3 Pu (1 at 2.74 and 2 at 2.75 Å) and 2 Rb at 3.40 Å", "S3": "3 Li (2 at 2.41 and 1 at 2.42 Å), 1 Pu at 2.60 Å and 2 Rb at 3.41 Å"}, "shortest_distances_of_other_pairs_Å": {"Li–Li": 2.78, "Li–Pu": 3.32, "Rb–Li": 3.63}, "lowest_mixture_of_other_formulas": [{"formula": "Rb2Li2PuS4", "space_group": "C2/m", "share_of_atoms": 0.667, "formation_energy_eV_per_atom": -1.662, "structure_is_from": "Alexandria"}, {"formula": "RbPu2S6", "space_group": "Immm", "share_of_atoms": 0.167, "formation_energy_eV_per_atom": -1.566, "structure_is_by_analogy": true}, {"formula": "Pu2S3", "space_group": "Pnma", "share_of_atoms": 0.139, "formation_energy_eV_per_atom": -2.157, "structure_is_by_analogy": true}, {"formula": "Li2S", "space_group": "Fm-3m", "share_of_atoms": 0.028, "formation_energy_eV_per_atom": -1.511, "structure_is_from": "the Materials Project"}], "energy_above_that_mixture_meV_per_atom": 17}, "notes_on_the_results": {"notes": ["Through its 4 S, Li shares edges with 2 Li and 2 Pu, and corners with 2 Li (Li–S–Li 117°) and 1 Pu. Through its 6 S, Pu shares edges with 2 Li and 4 Pu, and a corner with 1 Li. That count leaves out Rb.", "The formation energy is relative to bcc Rb, bcc Li, distorted δ-Pu (not its usual form, antiferromagnetic in r²SCAN+rVV10, unlike the real metal) and orthorhombic S₈.", "The crystal lies 29 meV per atom above another structure of this formula, one from OQMD in space group Cmcm. That structure has a formation energy of −1.722 eV per atom and 24.9 Å³ per atom, and is listed with 12 atoms in its primitive cell. On its own mesh of k-points, that structure's gap is 0.5 eV in r²SCAN+rVV10 (a full calculation may find another magnetic order, and a gap that differs by about 1 eV).", "The magnetic order is undecided, since the lowest states are too close to rank with confidence.", "The band gap is indirect, from the zone-boundary point k = (0.5, 0, 0) to the zone-boundary point k = (0, 0.5, 0). Both edges of the gap belong to the majority spin. The least direct gap within one spin lies at a point near k = (0.27, 0, −0.07). r²SCAN puts the filled 5f levels of plutonium too high and the empty ones too low, so the real gap may be much wider than r²SCAN's. Here k is in the reciprocal axes of the conventional cell.", "Spin–orbit coupling changes the gap by at most a third, and on average narrows the direct gaps by under a third of the least one, so the bands are taken not to be inverted by it.", "A run with spin–orbit coupling can settle in several states, so it was started both afresh and from the saved density of a run without the coupling. The start from the density gives the values with the coupling, since it ended 25 meV per Pu atom below the fresh start, which had a gap of 0.57 eV. These starts can't rule out a still lower state. Each run that read the density was on the DFT code, and its time includes a repeat of the run that saved it."]}, "run_times": {"relaxation_and_ground_state": ["The learned potential PET-OMat, first guess at the structure, which DFT may not use (12 atoms): 8 s on 4 vCPUs (AMD EPYC).", "r²SCAN+rVV10 single point, 5 runs (12 atoms, spin-polarised): from 54 s (36 k-points, light settings) to 1.8 min (36 k-points) on 4 vCPUs (Intel Xeon), summing to 6.3 min.", "r²SCAN+rVV10 single point, 13 runs (spin-polarised): from 10 s (12 atoms, 48 k-points, light settings) to 3.2 min (48 atoms, 18 k-points, light settings) on 16 vCPUs, summing to 11 min.", "r²SCAN+rVV10 relaxation (12 atoms, 72 k-points, spin-polarised, 7 steps): 4.5 min on 16 vCPUs (Intel Xeon).", "r²SCAN+rVV10 single point with band energies, 3 runs (12 atoms, spin-polarised): from 39 s (120 k-points, bands at 143 k-points) to 76 s (120 k-points, bands at 59 k-points) on 16 vCPUs, summing to 2.6 min.", "r²SCAN+rVV10+SOC single point with band energies, 2 runs (12 atoms, 36 k-points): 3.6 min (bands at 21 k-points) and 12 min (with a search for the band edges over many further k-points) on 16 vCPUs (Intel Xeon).", "r²SCAN+rVV10+SOC single point with band energies, 2 runs (12 atoms, 36 k-points): 13 min (bands at 21 k-points) and 28 min (with a search for the band edges over many further k-points) on 4 vCPUs (Intel Xeon).", "Together these used 12 vCPU-hours."]}}